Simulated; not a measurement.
{"formula": "MoB2O6", "space_group": "C2", "property": "effective masses", "method": {"name": "r²SCAN without spin–orbit coupling or phonons, as the bare bands' conductivity masses, averaged over each edge's carriers at 300 K", "program": "The DFT code and BoltzTraP2 26.3.1"}, "notes": ["A carrier's mass is the harmonic mean over directions.", "The distance to the next band is the least at one k-point, among the states within 0.1 eV of the edge.", "Coordinates of k are in the reciprocal axes of the conventional cell.", "The remaining notes are on the crystal's structure and ground state.", "In a wide-gap oxide of Ti, V, Nb, Ta, Mo or W, the gap in r²SCAN is typically 0 to 15% below the measured edge of absorption, by our tests."], "caution": "Some of these results are doubtful; see the notes after them.", "values": {"electron_mass_mₑ": 4.0, "electron_masses_by_direction_mₑ": {"along b": 2.7, "at 6° from the normal to the bc plane": 3.4, "at 6° from c": 13}, "electron_density_of_states_mass_mₑ": 4.5, "effective_density_of_conduction_states_at_300_K_per_cm3": 2.4e+20, "conduction_bottom_at": "Γ", "distance_to_the_next_conduction_band_eV": 0.24, "hole_mass_mₑ": 2.8, "hole_masses_by_direction_mₑ": {"at 12° from [101]": 2.0, "at 17° from [10−1]": 2.1, "along b": 9.0}, "hole_density_of_states_mass_mₑ": 4.6, "effective_density_of_valence_states_at_300_K_per_cm3": 2.5e+20, "valence_top_at": "near k = (0, 0.25, 0.5)", "distance_to_the_next_valence_band_eV": 0.26}, "structure": {"cell": {"a": 8.753, "b": 4.339, "c": 5.11, "beta": 91.14}, "sites": [["Mo", "2a", 0, 0, 0], ["B", "4c", 0.2426, 0.3461, 0.3737], ["O", "4c", 0.1006, 0.2436, 0.2196], ["O", "4c", 0.1281, 0.7688, 0.8231], ["O", "4c", 0.2368, 0.6698, 0.3992]], "relaxed_in": "r²SCAN", "starting_structure": "a calculated one from the Open Quantum Materials Database"}, "ground_state": {"method": "r²SCAN", "program": "dft", "energy_above_hull_meV_per_atom": 71, "magnetic_order": "none"}, "notes_on_the_results": {"on_the_method": {"known_error": "We have no test on bands as narrow as its electrons', whose masses depend strongly on the functional, and whose real carriers often hop as small polarons, while in our tests the holes' masses of nine semiconductors were 13% off HSE06's."}}, "run_times": {"this_property": ["r²SCAN single point with band energies, 3 runs (9 atoms, 120 k-points): from 7 s (bands at 1 k-point) to 12 s (bands at 146 k-points) on 4 vCPUs (AMD EPYC), summing to 28 s.", "r²SCAN single point with band energies, 3 runs (9 atoms, 120 k-points): from 8 s (bands at 297 k-points) to 11 s (bands at 320 k-points) on 16 vCPUs (AMD EPYC), summing to 28 s.", "BoltzTraP2, band interpolation and Boltzmann transport (9 atoms, 4 bands, 451 irreducible k-points): 10 s on 4 vCPUs (AMD EPYC).", "Together these used 10 vCPU-minutes."]}}